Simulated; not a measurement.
{"formula": "CaSnO3", "space_group": "Cmcm", "property": "Bader charges", "method": {"name": "r²SCAN, with Bader's analysis of the density", "program": "our DFT code", "known_error": "In our tests on over 100 crystals, our DFT code's and VASP's mean charges of an element differed by 0.01 e in the median, and by about 0.3 e at most, in perchlorates, where our DFT code's match a calculation with all the electrons."}, "notes": ["A Bader charge is not an oxidation state: in a salt it's usually smaller, and in an alloy it also counts how the atoms share the space.", "Our own script averages the atoms' charges, and gives any maximum of the density on a bond between two like atoms of a non-metal or metalloid to those atoms.", "The values leave out spin–orbit coupling.", "The remaining notes are on the crystal's structure and ground state.", "The gap in r²SCAN is typically 20 to 30% too narrow, by our tests."], "values": {"mean_charges_e": {"Ca": 1.59, "Sn": 2.51, "O": -1.37}, "mean_basin_volumes_Å3": {"Ca": 11.2, "Sn": 10.0, "O": 13.2}}, "structure": {"cell": {"a": 3.124, "b": 10.351, "c": 7.534}, "sites": [["Ca", "4c", 0, 0.2571, 0.25], ["Sn", "4a", 0, 0, 0], ["O", "4c", 0, 0.9218, 0.25], ["O", "8f", 0, 0.3699, 0.5558]], "relaxed_in": "r²SCAN", "starting_structure": "a calculated one from the Open Quantum Materials Database"}, "ground_state": {"method": "r²SCAN", "program": "our DFT code", "energy_above_hull_meV_per_atom": 33, "magnetic_order": "none"}, "notes_on_the_results": {"notes": ["The remaining notes are on the crystal's structure and ground state.", "The crystal lies 33 meV per atom above another structure of this formula, a measured one (COD 9015404) in space group Pnma."]}, "run_times": {"this_property": ["Our DFT code, r²SCAN single point with Bader charges (10 atoms, 324 k-points): 16 s on 4 vCPUs (AMD EPYC)."]}}